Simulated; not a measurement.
{"formula": "NaPr2(SO4)2F3", "space_group": "C2/c", "property": "electric field gradients and quadrupole couplings", "method": {"name": "r²SCAN", "program": "our DFT code", "known_error": "In our tests on 74 crystals, 83 quadrupole couplings of various elements lay typically 10% from the measured ones, and within 25% four times in five, though small ones can be far off."}, "notes": ["The gradients are for atoms at rest. Vzz is the tensor's principal value of largest size. A coupling is the size of eQVzz/h, for the isotope's tabulated quadrupole moment Q (Stone, IAEA, INDC(NDS)-0833, 2021). A site's number counts its element's sites in the structure's order.", "Any hyperfine field from the 4f moments of Pr is left out.", "The remaining notes are on the crystal's structure and ground state.", "Pr is calculated as trivalent, with its 4f electrons held in the core, so their moment and levels are left out. Its PAW file is pslibrary's, regenerated with an added f projector that was set by agreement with VASP.", "Pr's filled 4f level can really lie above the anions' bands, and narrow the gap greatly.", "The gap in r²SCAN is usually too narrow, unless a real 4f level lies inside it."], "caution": "Some of these results are doubtful; see the notes after them.", "structure": {"cell": {"a": 15.656, "b": 6.93, "c": 8.241, "beta": 115.71}, "sites": [["Na", "4e", 0, 0.1223, 0.25], ["Pr", "8f", 0.1197, 0.4086, 0.962], ["S", "8f", 0.1786, 0.0853, 0.6619], ["O", "8f", 0.1197, 0.0901, 0.1139], ["O", "8f", 0.1308, 0.2357, 0.5263], ["O", "8f", 0.1943, 0.1504, 0.8451], ["O", "8f", 0.2249, 0.4527, 0.3208], ["F", "4e", 0, 0.7886, 0.25], ["F", "8f", 0.0446, 0.4436, 0.1602]], "relaxed_in": "r²SCAN", "starting_structure": "a calculated one from the Materials Project"}, "values": {"sites": {"Na": {"Vzz_1e21_V_per_m2": -0.39, "asymmetry": 0.69, "Vzz_axis": "along b (towards a neighbouring F)", "isotope": "23Na", "quadrupole_coupling_size_MHz": 0.981, "highest_NQR_line_MHz": 0.528}, "Pr": {"Vzz_1e21_V_per_m2": null}, "S": {"Vzz_1e21_V_per_m2": -0.82, "asymmetry": 0.88, "isotope": "33S", "quadrupole_coupling_size_MHz": 1.38, "highest_NQR_line_MHz": 0.774}, "O1": {"Vzz_1e21_V_per_m2": 13.5, "asymmetry": 0.18, "isotope": "17O", "quadrupole_coupling_size_MHz": 8.38, "highest_NQR_line_MHz": 2.5}, "O2": {"Vzz_1e21_V_per_m2": 13.6, "asymmetry": 0.07, "isotope": "17O", "quadrupole_coupling_size_MHz": 8.44, "highest_NQR_line_MHz": 2.53}, "O3": {"Vzz_1e21_V_per_m2": 13.5, "asymmetry": 0.2, "isotope": "17O", "quadrupole_coupling_size_MHz": 8.37, "highest_NQR_line_MHz": 2.49}, "O4": {"Vzz_1e21_V_per_m2": 13.5, "asymmetry": 0.16, "isotope": "17O", "quadrupole_coupling_size_MHz": 8.36, "highest_NQR_line_MHz": 2.49}, "F1": {"Vzz_1e21_V_per_m2": -2.68, "asymmetry": 0.68}, "F2": {"Vzz_1e21_V_per_m2": -1.93, "asymmetry": 0.94}}}, "ground_state": {"method": "r²SCAN", "program": "our DFT code", "energy_above_hull_meV_per_atom": 0, "magnetic_order_without_4f_moments": "none"}, "notes_on_the_results": {"notes": ["In 10²¹ V/m², Vzz comes out as −3.97 (asymmetry 0.55) at Pr. That isn't given as a value, since the 4f electrons are frozen as a round shell, which leaves out their own gradient.", "Where the asymmetry is near 1, Vzz's sign and axis say little."]}, "run_times": {"this_property": ["Our DFT code, r²SCAN single point with electric field gradients (32 atoms, 120 k-points): 14 s on 16 vCPUs (AMD EPYC)."]}}